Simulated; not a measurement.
{"formula": "V4Mo2Ru3", "space_group": "P-3m1", "property": "electric field gradients and quadrupole couplings", "method": {"name": "r²SCAN", "program": "dft", "known_error": "In our tests on 74 crystals, 83 quadrupole couplings of various elements lay typically 10% from the measured ones, and within 25% four times in five, though small ones can be far off."}, "notes": ["The gradients are for atoms at rest. Vzz is the tensor's principal value of largest size. A coupling is the size of eQVzz/h, for the isotope's tabulated quadrupole moment Q (Stone, IAEA, INDC(NDS)-0833, 2021). A site's number counts its element's sites in the structure's order."], "caution": "Some of these results are doubtful; see the notes after them.", "structure": {"cell": {"a": 4.273, "c": 7.857}, "sites": [["V", "2c", 0, 0, 0.3389], ["V", "2d", "1/3", "2/3", 0.1124], ["Mo", "2d", "1/3", "2/3", 0.7772], ["Ru", "1a", 0, 0, 0], ["Ru", "2d", "1/3", "2/3", 0.4245]], "relaxed_in": "r²SCAN", "starting_structure": "a calculated one from the Alexandria database"}, "values": {"sites": {"V1": {"Vzz_1e21_V_per_m2": 1.25, "asymmetry": 0.0, "Vzz_axis": "along c (along its bonds to Ru and V)", "isotope": "51V", "quadrupole_coupling_size_MHz": 1.57, "highest_NQR_line_MHz": 0.336}, "V2": {"Vzz_1e21_V_per_m2": -0.77, "asymmetry": 0.0, "Vzz_axis": "along c (along its bonds to Mo and Ru)", "isotope": "51V", "quadrupole_coupling_size_MHz": 0.969, "highest_NQR_line_MHz": 0.208}, "Mo": {"Vzz_1e21_V_per_m2": -0.23, "asymmetry": 0.0, "isotope": "95Mo", "quadrupole_coupling_size_MHz": 0.12, "highest_NQR_line_MHz": 0.036}, "Ru1": {"Vzz_1e21_V_per_m2": 0.59, "asymmetry": 0.0, "isotope": "101Ru", "quadrupole_coupling_size_MHz": 6.53, "highest_NQR_line_MHz": 1.96}, "Ru2": {"Vzz_1e21_V_per_m2": 5.61, "asymmetry": 0.0, "isotope": "101Ru", "quadrupole_coupling_size_MHz": 62.3, "highest_NQR_line_MHz": 18.7}}}, "ground_state": {"method": "r²SCAN", "program": "dft", "energy_above_hull_meV_per_atom": 83, "magnetic_order": "none"}, "notes_on_the_results": {"notes": ["By Löwdin's projections, V1's d orbitals hold 3.87 electrons, and dxy + dx²−y² − (dxz + dyz)/2 − dz² is −0.03, with z along the axis of Vzz; V2's d orbitals hold 3.84 electrons, and dxy + dx²−y² − (dxz + dyz)/2 − dz² is −0.03, with z along the axis of Vzz. These counts move charge from anions to cations, so they compare only between sites with like neighbours, and to about 0.03 electron. A positive imbalance makes Vzz more positive, but uneven p orbitals, which aren't counted, often outweigh it.", "At Mo, Ru1 and Ru2, a coarser mesh of k-points may change the gradient by up to a quarter, or by 0.04 × 10²¹ V/m² where it is small."]}, "run_times": {"this_property": ["r²SCAN single point with electric field gradients, 2 runs (9 atoms): 12 s (1,800 k-points) and 17 s (3,600 k-points) on 16 vCPUs.", "r²SCAN single point (9 atoms, 972 k-points): 28 s on 4 vCPUs (AMD EPYC).", "Together these used 9.6 vCPU-minutes."]}}